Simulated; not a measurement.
{"formula": "KNa2HfF8", "space_group": "P2/m", "property": "magnetic ground state among collinear orders", "method": {"name": "r²SCAN", "program": "dft", "known_error": "On insulators without a U in our tests, it told rightly whether a magnet has a net moment or is an antiferromagnet in 124 of 135, missed measured ordered moments by 0.4 μB on average, and gave an order to 9 of 22 that really have none. Its competing phases and elements may have used any of our builds. Put on one zero, their energies agreed within 0.13 meV per atom in nine of ten, but about one magnetic run in fifty ended in another state."}, "notes": ["The moments are spins alone, and a site's is that within a sphere whose radius is about 0.4 of its atom's shortest bond.", "A label such as F1 counts that element's sites, in the structure's order.", "The values with spin–orbit coupling rest on a further run, with no atom moved and the spins started along c. All the others leave it out.", "Where the moments lie on non-metals, the gap in r²SCAN can be far narrower than a hybrid functional's."], "caution": "Some of these results are doubtful; see the notes after them.", "values": {"magnetic_order": "antiferromagnetic", "kind_of_order_is_decided_in_this_method": true, "net_moment_μB_per_formula_unit": 0.0, "site_moments_μB": {"F1": [0.47, -0.47]}, "with_spin_orbit": {"sizes_of_spin_moments_μB": {"F": {"from": 0.0, "to": 0.47}}}, "without_it_on_the_same_k_points": {"sizes_of_spin_moments_μB": {"F": {"from": 0.0, "to": 0.47}}}, "list_of_orders": [{"order": "the ground state's order (spins opposed in none of the F1–F1 pairs at 2.00 Å, all at 2.76 Å, all at 5.25 Å and 2/3 at 7.47 Å)", "energy_meV_per_magnetic_atom": -8.3}, {"order": "spins opposed in none of the F1–F1 pairs at 2.00 Å, all at 2.76 Å, all at 5.25 Å and none at 7.47 Å", "energy_meV_per_magnetic_atom": -8.3}, {"order": "spins opposed in none of the F1–F1 pairs at 2.00 Å, all at 2.76 Å, none at 5.25 Å and 2/3 at 7.47 Å", "energy_meV_per_magnetic_atom": -8.3}, {"order": "spins opposed in none of the F1–F1 pairs at 2.00 Å, all at 2.76 Å, none at 5.25 Å and none at 7.47 Å", "energy_meV_per_magnetic_atom": -8.3}, {"order": "parallel spins", "energy_meV_per_magnetic_atom": 0}, {"order": "spins opposed in all of the F1–F1 pairs at 2.00 Å, none at 2.76 Å, all at 5.25 Å and all at 7.47 Å (0.2 μB on F)", "energy_meV_per_magnetic_atom": 218}]}, "structure": {"cell": {"a": 4.716, "b": 7.47, "c": 5.251, "beta": 90.14}, "sites": [["K", "1a", 0, 0, 0], ["Na", "2l", 0.5, 0.2693, 0.5], ["Hf", "1b", 0, 0.5, 0], ["F", "2m", 0.2093, 0, 0.5309], ["F", "2n", 0.2473, 0.5, 0.689], ["F", "4o", 0.2349, 0.3035, 0.1513]], "relaxed_in": "r²SCAN", "starting_structure": "a calculated one from the Alexandria database"}, "ground_state": {"method": "r²SCAN", "program": "dft", "energy_above_hull_meV_per_atom": 50}, "notes_on_the_results": {"notes": ["By their coarse meshes of k-points, the list's energies can be several meV off.", "Started from a learned potential's guess instead, DFT relaxes the crystal into another form, with space group P2/m and 15.89 Å³ per atom, which is 12 meV per atom lower, and which the energy above the hull doesn't count. That form is antiferromagnetic, with moments of up to 0.48 μB within atomic spheres.", "Spins are parallel out to 2.00 Å, and opposed in all of the F1–F1 pairs at 2.76 Å. The spins form (111) layers 1.6 Å apart, two up and two down.", "This is the lowest state found from 19 collinear starts. The list's distances and energies, per magnetic atom, are from rougher runs with fewer k-points, on the structure relaxed from parallel spins. With the full k-points, and relaxed only where that promised a gain, this state lies 8.3 meV per magnetic atom below parallel spins. Relaxing this order promised next to no gain, so its structure is the one to which the parallel start relaxed. The list leaves out further states, from −4.2 up. The atoms that count as magnetic here are 1/4 of the F."]}}